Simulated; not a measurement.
{"property": "core-level binding energies and their shifts (XPS)", "surface": "α-cristobalite SiO₂(101) with 4.9 F per nm²", "species": "HNMe2 (dimethylamine), adsorbed whole. Its N is bonded to 1 Si of the surface.", "structure_from": "r²SCAN+rVV10 in our DFT code relaxed it, after a search with a learned potential. It's the lowest structure found in which the adsorbate stays whole, and its reactions, which may lead lower, weren't searched for. In that functional it lies at -0.70 eV from the clean slab and the free adsorbate.", "series": ["Core levels after adsorption of HNMe2 on fluorinated crystalline oxides, changing the oxide", "Core levels after adsorption of HNMe2 on fluorinated SiO₂, changing its form and face", "Core levels after adsorption of HNMe2 on α-cristobalite SiO₂(101), changing how the surface is ended"], "slab": "The slab was cut from the bulk crystal, with two sheets of tetrahedra. Its lowest layers are held at the bulk's places, and their cut bonds are capped with H. Its top was annealed with the learned potential PET-MAD-S 1.6, and r²SCAN+rVV10 then chose among several forms. Here its cell has 56 O, 32 Si, 15 H, 8 F, 2 C and N in all, on 1.63 nm², which makes 0.61 of the added species per nm².", "definition": "A binding energy is the energy that takes one electron out of that atom's core shell, with the other electrons relaxed and the nuclei held, as in the main line of an X-ray photoelectron spectrum (XPS). It counts from the clean face's vacuum level, with the substrate's own lines held where they are on the clean face, as spectra are aligned in practice. A measured spectrum counts from the sample's Fermi level, and so lies several eV lower, so it's the distances between the lines here, the substrate's included, that compare with one. A shift is this line less the other, so that a positive one is a higher binding energy. Its initial-state part is the change in the depth of the shell's Kohn–Sham level without a hole, and its final-state part is the rest, which is negative where the hole is better screened. Satellites, multiplets and vibrations are left out.", "method": "Plane-wave PAW DFT in VASP 6.6.1, in r²SCAN, HSE06 and PBEsol, all on that one structure, with a cutoff of 450 eV, real-space projectors, Gaussian smearing of 0.05 eV, the Γ point, and the Coulomb kernel cut off across the vacuum. The PAW files are O, Si_GW, H, F, C and N_GW. Each energy is the difference of two self-consistent total energies, with and without the hole (ΔSCF). The hole is spherical and has no spin, and the rest of the core is frozen. The runs have no spin. The electron leaves the slab. Our own classical correction turns the thin slab, with a hole in every cell, into a thick solid with one hole. It treats the hole as a charge in a layered dielectric (after Komsa and Pasquarello, Phys. Rev. Lett. 110, 095505, 2013), whose permittivity is the slab's own answer to a field in r²SCAN. With a hole the bands' fillings are held, with few or no empty bands, so VASP's warnings of too few bands and of their order are expected. The energy is minimised until a step gains under 3 meV, or for at most 16 steps (twice, if those still gain over 30), in PBEsol from the ground state's orbitals, and then in each other functional from the last one's. That aims at the state which grows out of the ground state, though where the hole pulls an empty level down, electrons can drift into it. Charges are Bader's, from critic2, and count the hole's own. They're only a rough guide to a shift, since a hole makes its atom's basin swell, and the border between two atoms of one element moves easily. So a species' gain of Bader electrons overstates what the hole draws from the slab, most of all where its atom is bonded to the surface. A bond here is a distance within about 0.4 Å of the sum of two covalent radii.", "scale": "The calculation gives only differences, so each functional is made to match one measured line of each element, which no shift depends on: N 1s at 405.52 eV in NH3 gas (as given by Jana and Herbert, 2023); C 1s at 290.84 eV in CH4 gas (as given by Wang and Chong, 2025); Si 2p3/2 at 107.1 eV in SiH4 gas (our estimate from the 107.3 eV that Ozaki et al., 2016 give for Si 2p, which we take for the doublet's centre); O 1s at 539.9 eV in H2O gas (as given by Ozaki et al., 2016).", "known_errors": "Our lab check was on OH, water and small molecules on oxides, half of them on TiO₂. r²SCAN missed 14 measured shifts between two lines of one element in one sample by 0.30 eV on average, or 11% of their mean size (HSE06 by 0.31 eV and PBEsol by 0.29 eV), and by 1.1 at most, and had the right sign in 14 of the 14 of 0.2 eV or more. It missed 4 distances between lines of unlike elements by 0.34 eV on average, or 0.16% (HSE06 by 0.26 eV and PBEsol by 0.53 eV), and by 0.5 at most. That met our own marks. It had no case like this one, with such a species on this sort of substrate, so these values' errors may be larger. On the molecules by which we chose the PAW files, r²SCAN's shifts differed on average from those of all-electron PySCF, whose whole core relaxes, by 0.04 eV for N (1%; 8 molecules; 0.02 eV in the final-state part alone), 0.05 eV for C (1%; 10 molecules; 0.03 eV in the final-state part alone), 0.18 eV for Si (7%; 6 molecules; 0.11 eV in the final-state part alone) and 0.03 eV for O (2%; 8 molecules; 0.05 eV in the final-state part alone). In tests on a few insulators and semiconductors, a line moved by 0.03 eV on average and 0.16 at most with the holes twice as far apart, at the same coverage (21 holes, in PBEsol); by 0.03 eV on average and 0.10 at most with a thicker slab (9 holes, in PBEsol); by 0.01 eV on average and 0.08 at most with a finer k-mesh (15 holes, in PBEsol); by 0.03 eV on average and 0.13 at most with a cutoff of 600 eV and exact projectors (9 holes, in r²SCAN). Between our thin slabs of one compound, the distance of the substrate's own lines from each other varies by up to about 0.4 eV (0.7 in SrTiO₃). No shift of a surface species from a free molecule was checked against measurements, and such a one also has the error of the face's vacuum level. The lines are for this coverage, and include the field of the species in the other cells. In three PBEsol tests outside metals, a quarter of the coverage moved a line by 0.14 to 0.37 eV, or 14 to 27% of the species' change to the vacuum level. A line also depends on its structure: bonds 0.02 Å shorter moved one molecule's Hf 4f by 0.22 eV.", "substrate": {"about": "Its own lines are of a hole on one atom near the clean slab's middle, which is only 4 Å under its outermost atoms, moved by their initial-state shifts to the mean of that element's atoms there.", "binding_energy_eV": {"Si 2p3/2": {"r²SCAN": 109.78, "HSE06": 109.84, "PBEsol": 109.51}, "O 1s": {"r²SCAN": 538.98, "HSE06": 538.97, "PBEsol": 538.93}}, "electronic_permittivity_in_the_slab's_middle_in_r²SCAN": 2.2, "change_of_the_vacuum_level_from_the_clean_face's_in_r²SCAN_eV": -0.89}, "lines": [{"line": "N 1s", "atom": "N1", "which_is": "N in HNMe2, bonded to H and 2 C, and to Si of the surface", "atoms_like_it_with_itself": 1, "bond_lengths_ang": {"H": [1.02], "C": [1.48, 1.48], "surface Si": [2.07]}, "height_over_the_clean_face's_outermost_heavy_atom_ang": 0.5, "binding_energy_eV": {"r²SCAN": 406.98, "HSE06": 407.06, "PBEsol": 407.04}, "shifts": [{"from": "free HNMe2's N bonded to H and 2 C", "eV": {"r²SCAN": 2.12, "HSE06": 2.18, "PBEsol": 2.07}, "initial-state_part_in_r²SCAN_eV": 3.21, "final-state_part_in_r²SCAN_eV": -1.09}], "in_r²SCAN": {"bader_charge_without_and_with_the_hole_e": [-1.24, -1.23], "species'_gain_of_bader_electrons_with_the_hole": 0.12, "correction_for_the_hole's_images_already_included_eV": 2.15}}, {"line": "C 1s", "atom": "C2", "which_is": "C in HNMe2, bonded to 3 H and N", "atoms_like_it_with_itself": 2, "bond_lengths_ang": {"H": [1.09, 1.09, 1.09], "N": [1.48]}, "height_over_the_clean_face's_outermost_heavy_atom_ang": 1.2, "binding_energy_eV": {"r²SCAN": 292.35, "HSE06": 292.38, "PBEsol": 292.28}, "shifts": [{"from": "free HNMe2's C bonded to 3 H and N", "eV": {"r²SCAN": 0.94, "HSE06": 0.97, "PBEsol": 0.87}, "initial-state_part_in_r²SCAN_eV": 1.72, "final-state_part_in_r²SCAN_eV": -0.78}], "in_r²SCAN": {"bader_charge_without_and_with_the_hole_e": [0.31, -0.81], "species'_gain_of_bader_electrons_with_the_hole": 0.09, "range_of_the_like_atoms'_initial-state_shifts_from_this_one_eV": [0.0, 0.14], "correction_for_the_hole's_images_already_included_eV": 2.2}}, {"line": "Si 2p3/2", "atom": "Si3", "which_is": "surface Si bonded to F and 3 O, and to N of the species", "atoms_like_it_with_itself": 1, "bond_lengths_ang": {"F": [1.61], "O": [1.64, 1.65, 1.7], "species N": [2.07]}, "height_over_the_clean_face's_outermost_heavy_atom_ang": -1.2, "binding_energy_eV": {"r²SCAN": 109.68, "HSE06": 109.75, "PBEsol": 109.38}, "shifts": [{"from": "the substrate's own line", "eV": {"r²SCAN": -0.1, "HSE06": -0.09, "PBEsol": -0.13}, "initial-state_part_in_r²SCAN_eV": 0.04, "final-state_part_in_r²SCAN_eV": -0.14}], "in_r²SCAN": {"bader_charge_without_and_with_the_hole_e": [3.24, 3.4], "correction_for_the_hole's_images_already_included_eV": 1.99}}], "agreement_of_the_functionals": {"shifts_whose_sign_they_agree_on": 2, "shifts_whose_sign_they_disagree_on": 0, "other_shifts_within_0.1_eV_of_zero_in_one_or_more": 1, "their_mean_span": "0.08 eV, or 7% of the shifts' mean size"}, "clean_face's_top_atoms'_binding_energies_in_r²SCAN_eV": ["Si bonded to F and 3 O, 1.4 Å deep: 110.02", "Si bonded to 4 O, 2.4 Å deep: 109.81", "Si bonded to F and 3 O, 1.9 Å deep: 110.06", "Si bonded to 4 O, 2.9 Å deep: 109.77"], "structure": {"about": "In Å, with z along the outward normal. The atoms with lines are numbered, and the rest of the species and the slab's nearest atoms follow.", "cell_ang": [[12.857, 0.0, 0.0], [-2.052, 12.692, 0.0], [0.0, 0.0, 21.0]], "atoms": ["N1 0.00 0.00 0.00", "C2 -1.22 -0.42 0.73", "Si3 0.35 -1.13 -1.70", "C 1.14 0.08 0.94", "H 2.00 0.53 0.44", "H 0.88 0.67 1.81", "H 1.40 -0.93 1.25", "H -0.17 0.94 -0.36", "H -2.05 -0.50 0.05", "H -1.46 0.29 1.52", "H -1.03 -1.40 1.17", "F 0.33 -2.34 -0.65", "O 1.72 -0.23 -1.85", "O -1.01 -0.39 -2.26", "O 0.57 -2.15 -3.03", "F -3.47 -2.31 -0.95", "F -3.54 1.48 -0.49", "Si 1.52 -3.38 -3.37", "Si 2.64 0.53 -2.90", "Si -2.15 -0.36 -3.38", "O -2.04 3.01 -1.86", "O 0.39 3.11 -2.80", "O 2.77 -3.42 -2.34", "O 2.79 2.10 -2.49", "Si -3.34 2.06 -1.94", "O -3.17 0.85 -2.98", "O 2.01 0.41 -4.38"]}, "run_times": ["the ground state of a slab in VASP, in PBEsol and then r²SCAN and then HSE06, with its answer to a field (114 atoms): 1,272 s on 16 vCPUs (AMD EPYC).", "a core hole of a slab in VASP, in PBEsol and then r²SCAN and then HSE06, 3 runs (114 atoms): 689 to 1,052 s each on 16 vCPUs (AMD EPYC)."]}